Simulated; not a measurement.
{"formula": "YPt3B", "space_group": "P4mm", "property": "surface energy and work function", "of": {"face": "(1 0 0)", "terminations": ["YPt, with Pt2B at 1.98 Å beneath it as cut", "Pt2B, with YPt at 1.98 Å beneath it as cut"]}, "method": {"name": "r²SCAN on a slab", "program": "dft", "known_error": "In our r²SCAN tests, work functions were 0.2 eV too low on average and up to 0.7 (37 faces of 16 crystals), and five elements' mean surface energies within 21% of measurement; compounds' are untested."}, "notes": ["The surface stress is rough: in our test on one face of a metal, it went from 0.8 to 1.9 N/m with the mesh and the thickness.", "The cut breaks 20.0 Y–Pt (2.87 to 3.31 Å), 15.0 Pt–Pt (2.80 to 2.83 Å), 10.0 Y–B (3.14 Å) and 5.0 Pt–B (2.21 Å) bonds per nm², for the two new faces together.", "The slab's two sides differ, so its energy and stress are their means, and any pair of numbers is in the order of the terminations.", "The slab is bare and stoichiometric. A learned potential (PET-OMat) chose its cut and starting positions, from which r²SCAN relaxed it, with its middle held. A reconstruction may have been missed, and no other thickness was tried.", "The values leave out spin–orbit coupling."], "structure": {"cell": {"a": 3.957, "c": 5.049}, "sites": [["Y", "1a", 0, 0, 0], ["Pt", "1b", 0.5, 0.5, 0.1251], ["Pt", "2c", 0.5, 0, 0.5245], ["B", "1b", 0.5, 0.5, 0.7179]], "relaxed_in": "r²SCAN", "starting_structure": "a guess, made by putting other elements into another crystal's structure, and relaxing or resizing it with learned potentials", "slab": {"atoms": 20, "thickness_A": 15.8, "surface_cell": {"a": 3.96, "b": 5.05, "gamma": 90.0}}}, "values": {"mean_surface_energy_J_per_m2": 1.91, "work_function_eV": [3.63, 5.18], "mean_tensile_surface_stress_averaged_over_directions_N_per_m": 2.5, "outer_atoms_move_out_from_slab_middle_A": [{"Y": -0.04, "Pt": -0.06}, {"Pt": {"least": -0.13, "greatest": 0.12}, "B": -0.13}]}, "ground_state": {"method": "r²SCAN", "program": "dft", "energy_above_hull_meV_per_atom": 0, "magnetic_order": "none"}, "notes_on_the_results": {"notes": ["Another cut of this face gives 1.96 J/m²."]}, "run_times": {"this_property": ["The learned potential PET-OMat, first guess at the structure, which DFT may not use (5 atoms): 15 s on 4 vCPUs (Intel Xeon).", "The learned potential PET-OMat, screening and relaxations of candidate slabs, 3 runs (at most 112 atoms): from 30 s (1 face) to 1.9 min (12 faces) on 16 vCPUs (Intel Xeon), summing to 3.0 min.", "r²SCAN relaxation in a fixed cell, 5 runs (cell with vacuum): from 8 s (15 atoms, 100 k-points, 5 steps) to 3.6 min (50 atoms, 30 k-points, 8 steps) on 16 vCPUs, summing to 7.8 min.", "r²SCAN single point, 4 runs: from 69 s (5 atoms, 2,618 k-points) to 2.7 min (15 atoms, 196 k-points, cell with vacuum) on 4 vCPUs (Intel Xeon), summing to 7.1 min.", "r²SCAN single point, 6 runs: from 17 s (10 atoms, 1,428 k-points) to 1.8 min (40 atoms, 84 k-points, cell with vacuum) on 16 vCPUs, summing to 6.8 min.", "Together these used 5.2 vCPU-hours.", "These runs were for 5 cuts of its faces together."]}}